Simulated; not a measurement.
{"formula": "VW2Se2S4", "space_group": "P3m1", "property": "refractive index and optical absorption", "method": {"name": "r²SCAN+rVV10 by independent particles, moved to HSE06's gap, without excitons, local fields, phonons or spin–orbit coupling", "program": "dft", "known_error": "We have no test on magnets, and in our tests on 54 other crystals with direct gaps over 1.2 eV, it missed the refractive index measured below the gap by 3% on average."}, "notes": ["HSE06 can open a false gap in a magnetic chalcogenide, pnictide or intermetallic compound of V, Cr, Fe, Co or Ni that is really a metal, or make a real gap far too wide: in one of our tests three times the measured one.", "The onsets share the error of HSE06's gap. In our tests on 44 magnetic insulators of 3d metals, HSE06 missed the measured gap, mostly an edge of absorption, by 0.7 eV on average, and was usually too wide.", "Coordinates of k are in the reciprocal axes of the conventional cell.", "The remaining notes are on the crystal's structure and ground state.", "r²SCAN+rVV10 can choose the wrong magnetic order, or give one to a crystal that really has none."], "caution": "Some of these results are doubtful; see the notes after them.", "structure": {"cell": {"a": 3.212, "c": 19.498}, "sites": [["V", "1a", 0, 0, 0], ["W", "1a", 0, 0, 0.3546], ["W", "1b", "1/3", "2/3", 0.6732], ["Se", "1b", "1/3", "2/3", 0.0828], ["Se", "1b", "1/3", "2/3", 0.9172], ["S", "1a", 0, 0, 0.5938], ["S", "1a", 0, 0, 0.7527], ["S", "1b", "1/3", "2/3", 0.2752], ["S", "1b", "1/3", "2/3", 0.434]], "relaxed_in": "r²SCAN+rVV10", "starting_structure": "a calculated one from the Alexandria database"}, "values": {"refractive_index_at_long_wavelengths": 3.42, "electronic_permittivity": 11.7, "refractive_index_at_589_nm": 3.76, "refractive_index_at_589_nm_by_polarisation": {"across c": 4.05, "along c": 3.12}, "birefringence_at_long_wavelengths": 0.826, "birefringence_at_589_nm": 0.926, "abbe_number": null, "onset_of_direct_absorption_at_1_per_μm_eV": 1.39, "onset_above_band_gap_eV": 0.69, "onset_of_direct_absorption_at_10_per_μm_eV": 1.39, "direct_absorption_at_589_nm_per_μm": 9.8, "efficiency_of_an_ideal_solar_cell_0.5_μm_thick_by_direct_absorption_percent": 12.5}, "ground_state": {"method": "r²SCAN+rVV10", "program": "dft", "energy_above_hull_meV_per_atom": 25, "magnetic_order": "ferromagnetic", "kind_of_order_is_decided_in_this_method": false}, "notes_on_the_results": {"notes": ["Every transition is moved up by 0.49 eV, which makes the least direct gap 1.39 eV, as in HSE06. The band gap in HSE06 is 0.70 eV, and without a phonon or the flip of a spin nothing is absorbed between the two.", "The transition across r²SCAN+rVV10's least direct gap, at a point near k = (0.43, 0, 0), is allowed: its Kane energy 2|p|²/m is 1.52 eV, as a mean over polarisations (2.3 across c and 0.00 along c).", "Some polarisation reaches 1 per μm at 1.39 eV, and at 1.63 eV all of them do, a spread of 0.24 eV. By axis, it is first reached at 1.39 eV across c and 1.63 eV along c.", "Up to 8 eV, the mean ε₂, smoothed, has peaks of 5.2 at 1.5 eV, 15 at 3.9 eV and 11 at 5.4 eV.", "Light of 589 nm lies above the direct gap, so the index there is the real part of a complex one, which we haven't tested and which can change fast with the wavelength. The mean index rises by 0.0846 from 656 to 486 nm, for an Abbe number of 32.7, which doesn't count, since the crystal absorbs at or near those wavelengths.", "Sunlight (AM1.5G) offers 60.7 mA/cm² above the band gap of 0.70 eV, of which a film 500 nm thick on a mirror, with no reflection at its front, absorbs 33.3 by direct transitions. With only the radiative loss of a perfect absorber with that gap, a film's efficiency would be 12.5%.", "In a magnet one shift for all transitions is crude, and those within an ion's own shell, which colour many such crystals, are missing. Local fields would lower the index and the absorption most for light polarised perpendicular to its layers. In our tests on four layered semiconductors, that index less the one within the layers was 0.2 to 0.6 too high, so a large birefringence may be half the real one, and a small one many times too small or of the wrong sign. If p, d or f levels of W form a band edge, spin–orbit coupling mixes them, which can shrink the spread between polarisations.", "The remaining notes are on the crystal's structure and ground state.", "The magnetic order is undecided, since the lowest states are too close to rank with confidence.", "The V ions lie on a symmetry axis and, by a rough count from the net moment, may have their d level partly filled, and no run started from a Jahn–Teller distortion that alternates from ion to ion. So r²SCAN+rVV10 could have missed a gap that needs such a distortion, or an order of the orbitals or charges.", "Calculated moments can open a gap as narrow as this crystal's in one that is really a metal, as r²SCAN's do in TaSe₂, though a real gap may also be wider."]}, "run_times": {"this_property": ["HSE06 single point with band energies (9 atoms, 98 k-points, bands at 5 k-points, spin-polarised): 1.8 min on 16 vCPUs (AMD EPYC).", "PBEsol+U single point (9 atoms, 25 k-points, spin-polarised): 9 s on 4 vCPUs (AMD EPYC).", "HSE06 single point (9 atoms, 98 k-points, spin-polarised): 84 s on 16 vCPUs (AMD EPYC).", "r²SCAN+rVV10 single point with independent-particle optics, 2 runs (9 atoms, 900 k-points, spin-polarised): 63 s (1 k-point for the optics, 29 empty bands) and 7.0 min (50 empty bands) on 16 vCPUs (AMD EPYC).", "Together these used 3.0 vCPU-hours."]}}